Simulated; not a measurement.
{"property": "binding of a point defect to a dislocation", "host": "AlN", "host_structure": "wurtzite", "dislocation": "perfect basal screw dislocation", "burgers_vector": "1/3⟨11-20⟩, 3.11 Å long", "line": "⟨11-20⟩", "form": "shuffle set, in the middle of a six-membered ring (rings as seen along the line)", "defect": "Sc in place of Al", "series": ["Substitutes for Al, and its vacancy, at the perfect basal screw dislocation (shuffle set) in AlN, by defect", "Sc in place of Al at the dislocations of AlN, by dislocation"], "definition": "The defect's energy in the perfect crystal less that at its best place found at the core, each over the same cell without it, so that a positive value means attraction. The defect is defined by the atoms added and removed, and may take any shape. The main value has the Fermi level at the middle of each method's own gap, and on each side the charge that HSE06 makes stable there, among those found. The cores' own bands keep their filling.", "cell": "A periodic cell of 576 atoms, 12.4 Å long along the line, has two straight dislocations of opposite sign. Each lies 15 Å from the nearest other, and the cell was strained to cancel its mean stress, except along the line. They were begun undissociated, and the cell is too small for widely split partials. One dislocation takes the defect.", "method": "Plane-wave PAW DFT in our DFT code, at 0 K, with no vibrations or spin–orbit coupling. Every run has a cutoff of 330 eV (the middle of its fade, and below the program's default for many elements) and Gaussian smearing of 0.01 eV. r²SCAN relaxed the structures, at its own lattice. The values in HSE06 and a dielectric-dependent r²SCAN hybrid (23.6% exact exchange, which is 1/ε∞ in r²SCAN) are single points on those. Each supercell's energy follows our DFT code's search for lower electronic states, magnetic ones included. The reference is a perfect supercell of 576 atoms with the same length along the line. Forces are under 0.02 eV/Å, at the k-point (¼, ¼, ¼). Charged cells have Kumagai and Oba's correction, with r²SCAN's static permittivity (a mean of 8.2), and the two cells are aligned by the potential at the atoms farthest from the cores. A charge counts only where our own test finds its carriers bound to the defect, and not spread through the cell or along a core. A carrier that only a hybrid's own relaxation would trap is missed.", "search": "At the core the learned potential PET-MAD made 57 relaxations, from unlike sites and from random leaps. At each charge of the main search another learned potential relaxed 35 starts. DFT relaxed 13 structures: the lowest of those and some sites picked for their strain or bonding, and at other charges its own lowest and some with a bond opened. The perfect crystal was searched likewise, with 3 in DFT.", "known_errors": "This kind of calculation missed its small check against measurements. In Si, r²SCAN binds neutral O 44% and neutral B 90% more strongly than measured, and neutral Au 53% more weakly, though measurements average over sites. A weaker check of sites, mostly against images of nitride alloys, passed with 9 of 10: in eight cases in GaN, AlN and diamond (four from one experiment) r²SCAN puts the solute on the observed side of the core, as its size alone would, and in GaN it picks the dislocation that gathers more Al, but not the one that gathers more Mg. Binding energies in other hosts, and the charge levels, are unchecked. In 15 repeats, a cell with 1.8 times the atoms changed r²SCAN's binding by 0.025 eV (3%) on average, and by up to 0.08 eV (20%) for a charged dopant in GaAs. In 5, a longer line changed it by 0.016 eV (1%) on average. In 29 random cases, two searches from different seeds, one twice as wide and neither with exchanges of atoms, gave main values within 0.05 eV in 25. For a vacancy and an interstitial in SiC they differed by 0.6 and 0.7 eV (19 and 66%). In 6 cases the energy at some charge differed by over 0.1 eV, so the other charges and the levels are less sure. On 67 bindings in 14 semiconductors, r²SCAN in VASP differed by 0.024 eV (2%) on average, and at most by 0.18 eV (43%), for Cu in InP. That leaves out five in which VASP ended in another spin state, and those in which it gave no value. In 58 tests of r²SCAN, PBEsol and RPBE on small cells, these settings gave forces within 0.5% of those at 600 eV with the default cores.", "charge": {"at_the_core": 0, "in_the_perfect_crystal": 0}, "binding_energy_eV": {"r²SCAN": 1.29, "HSE06": 1.25, "dielectric-dependent r²SCAN hybrid": 1.33}, "agreement": "All find attraction. They span 0.08 eV, or 6% of their mean size.", "by_charge": {"+2": {"r²SCAN at the core": "leaves holes in a band", "r²SCAN in the perfect crystal": "leaves holes in a band"}, "0": {"r²SCAN at the core": "4 N at 2.08–2.18 Å, 0.0 μB", "r²SCAN in the perfect crystal": "4 N at 2.04–2.07 Å, 0.0 μB", "binding_eV": {"r²SCAN": 1.29, "HSE06": 1.25}}, "−1": {"r²SCAN at the core": "4 N at 2.11–2.27 Å, 1.0 μB", "r²SCAN in the perfect crystal": "not calculated"}, "−2": {"r²SCAN at the core": "5 N + 1 Al at 2.13–2.59 Å, 0.0 μB, but not stable while the clean core is neutral, so the core itself may hold these carriers", "r²SCAN in the perfect crystal": "leaves electrons in a band"}}, "charge_levels": {"about": "Transitions between the charges that count, in eV above the perfect crystal's valence edge, so with no shallow, hydrogen-like ones. HSE06 has only the charges that r²SCAN makes stable, or nearly so, in or near its gap, at the core or in the crystal. The core's are given only within the window in which the clean core stays neutral, as judged by the clean array's bands and by opening a bond to trap two carriers, with like trials of one. Here it's narrowed by a deeper trap, which separate runs found by relaxing a guest's charged form without the guest.", "r²SCAN": {"crystal's_gap": 4.91, "in_the_perfect_crystal": "none found", "window": [0.28, 4.6], "at_the_core": {"0/−1": 4.36}, "binding_eV_with_the_Fermi_level_at_the_window's_ends": [1.29, 1.53]}, "HSE06": {"crystal's_gap": 5.59, "in_the_perfect_crystal": "none found", "window": [0.27, 5.17], "at_the_core": {"0/−1": 4.97}, "binding_eV_with_the_Fermi_level_at_the_window's_ends": [1.25, 1.45]}}, "by_place": {"about": "r²SCAN's binding at each unlike place that it relaxed, with the charge 0 there and in the perfect crystal.", "columns": ["x from the core's middle (Å)", "y", "the clean site's volume (% over the crystal's)", "nearest atoms", "binding (eV)"], "rows": [[0.9, -0.9, 3.4, "4 N at 2.08–2.18 Å", 1.29], [-0.7, 1.6, 2.7, "4 N at 2.04–2.17 Å", 1.13], [-1.8, -0.8, 0.8, "4 N at 2.04–2.18 Å", 0.93], [1.9, 1.6, -0.3, "4 N at 2.03–2.10 Å", 0.34], [7.3, 6.6, 0.0, "4 N at 2.04–2.07 Å", 0.0, "between the dislocations"]]}, "structures_in_r²SCAN": {"about": "Of the main states. Atoms are given in Å from the guest, with z along the line, and at the core y normal to (0001). The crystal's nearest neighbours are 1.89 Å apart. A Löwdin charge depends on its basis, and suits only a comparison of the two places.", "clean_core": {"period_ang": 3.11, "in_6.21_ang_of_line": {"rings_of_3_4_5_or_7_atoms": {}, "atoms_without_their_four_usual_neighbours": {}}, "shortest_and_longest_bonds_ang": {"Al–N": [1.84, 2.08]}, "least_and_greatest_bond_angle_deg": [91, 133]}, "at_the_core": {"ang_from_the_core's_middle": 1.3, "clean_site's_Voronoi_volume_percent_over_the_crystal's": 3.4, "clean_site's_neighbours": {"N": 4}, "electron's_potential_energy_at_the_clean_site_over_the_far_atoms'_eV": -0.65, "nearest_atoms": "4 N at 2.08–2.18 Å", "ang_off_its_site": 0.1, "host_atoms_that_moved_over_0.3_bonds": 0, "Lowdin_charge_e": 1.25, "moment_added_to_the_cell_muB": 0.0, "atoms": ["Sc 0.00 0.00 0.00", "N 1.15 -0.58 1.64", "N 1.09 -0.60 -1.70", "N -1.82 -0.58 -1.01", "N 0.06 2.07 0.69", "N -1.60 -0.52 2.13", "Al -2.74 0.09 0.44", "Al 1.01 2.59 -0.89", "N 0.07 -2.97 -0.26", "Al 1.06 -2.44 1.38", "Al -1.75 -2.45 -0.73", "N 0.03 1.92 -2.44", "Al 0.12 0.05 3.11", "Al 2.81 0.04 -1.43", "Al 0.07 0.00 -3.18", "Al 1.04 -2.46 -1.80", "N -2.69 1.94 -0.10", "Al 2.86 0.06 1.73", "Al -1.70 2.57 1.33"]}, "in_the_perfect_crystal": {"nearest_atoms": "4 N at 2.04–2.07 Å", "ang_off_its_site": 0.07, "host_atoms_that_moved_over_0.3_bonds": 0, "Lowdin_charge_e": 1.18, "moment_added_to_the_cell_muB": 0.0, "relaxation_volume_from_the_cell's_pressure_ang3": 7.1, "atoms": ["Sc 0.00 0.00 0.00", "N -0.98 -0.57 1.69", "N -0.98 -0.57 -1.69", "N 1.96 -0.57 0.00", "N 0.00 2.07 0.00", "N 0.00 -2.96 0.00", "Al 1.84 -2.45 0.00", "Al -0.92 -2.45 -1.59", "Al -0.92 -2.45 1.59", "Al -0.01 0.06 3.15", "Al -0.01 0.07 -3.15", "Al 1.81 2.58 0.00", "Al -0.91 2.58 1.57", "Al -0.91 2.58 -1.57", "Al 2.74 0.06 1.57", "Al 2.74 0.06 -1.57", "Al -2.73 0.06 1.58", "Al -2.73 0.06 -1.58"]}}, "run_times": ["r²SCAN relaxation of the host alone in the dipole's cell, with a search for lower electronic states, in our DFT code (576 atoms): 324 s on 16 vCPUs (AMD EPYC).", "a search of a defect's sites and shapes, with the learned potential PET-MAD, 2 runs (576 atoms): 204 to 326 s each on 16 vCPUs (AMD EPYC, Intel Xeon).", "r²SCAN relaxation of the defect in the dipole's cell, with a search for lower electronic states, in our DFT code, 13 runs (576 atoms): 22 to 80 s each on one H100.", "relaxations with a learned potential, and not DFT, 7 runs (576 atoms): 6 to 13 s each on one shared H100.", "HSE06 single point of the defect in the dipole's cell, with a search for lower electronic states, in our DFT code, 3 runs (576 atoms): 32 to 43 s each on one H100.", "HSE06 single point of the host alone in the dipole's cell, with a search for lower electronic states, in our DFT code (576 atoms): 27 s on one H200.", "r²SCAN relaxation of carriers that the clean core traps, in the dipole's cell, with a search for lower electronic states, in our DFT code, 4 runs (576 atoms): 396 to 1,771 s each on 16 vCPUs (AMD EPYC, Intel Xeon).", "HSE06 single point of carriers that the clean core traps, in the dipole's cell, with a search for lower electronic states, in our DFT code (576 atoms): 1,418 s on 32 vCPUs (AMD EPYC).", "dielectric-dependent r²SCAN hybrid single point of the defect in the dipole's cell, with a search for lower electronic states, in our DFT code (576 atoms): 43 s on one H100.", "dielectric-dependent r²SCAN hybrid single point of the host alone in the dipole's cell, with a search for lower electronic states, in our DFT code (576 atoms): 50 s on one H200.", "r²SCAN relaxation of the host alone in the perfect supercell, with a search for lower electronic states, in our DFT code (576 atoms): 280 s on 16 vCPUs (AMD EPYC).", "r²SCAN relaxation of the defect in the perfect supercell, with a search for lower electronic states, in our DFT code, 3 runs (576 atoms): 22 to 30 s each on one H100.", "HSE06 single point of the defect in the perfect supercell, with a search for lower electronic states, in our DFT code (576 atoms): 31 s on one H100.", "HSE06 single point of the host alone in the perfect supercell, with a search for lower electronic states, in our DFT code (576 atoms): 33 s on one H100.", "dielectric-dependent r²SCAN hybrid single point of the defect in the perfect supercell, with a search for lower electronic states, in our DFT code (576 atoms): 41 s on one H100.", "dielectric-dependent r²SCAN hybrid single point of the host alone in the perfect supercell, with a search for lower electronic states, in our DFT code (576 atoms): 37 s on one H200."]}